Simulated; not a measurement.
{"material": "amorphous SiO₂/largely crystalline HfO₂ with an oxide layer of 50% Ga and 50% In", "family": "dipole layers between amorphous silica and largely crystalline hafnia", "design": {"dopant": "Ga", "codopant": "In", "share": 50}, "added_cations_1e14_per_cm2": {"Ga": 3.63, "In": 3.63}, "method": "Learned potentials made this structure. NEP89 quenched the two films, and PET-MAD relaxed them, and then, with every mass set to 25 u, melted the middle of the stack at 5000 K, held it at 3200 K for 4.5 ps, cooled it to 1400 K in 9 ps and then to 100 K, and relaxed it. r²SCAN at 500 eV (PAW, Γ point, dipole correction) then relaxed it for up to 12 steps, towards 0.12 eV/Å. Atoms tagged 0 stayed where the potentials put them, and those tagged 2 moved as one body. The undoped stacks' and crystalline oxides' values were calculated beforehand in the DFT code, with the same PAW files. A threshold shift is the vacuum step of a blank, which is the same stack with a layer of HfO₂, less this stack's.", "check_against_measurements": "This method missed its check: for six elements, differences between mean shifts were 0.32 V off, where 0.25 was allowed and predicting no change gives 0.44. That supports a large change's direction, and not its size. The other quantities are unchecked. No measured shift was compared for Ga. No measured shift was compared for In.", "limits": "There is no silicon channel, gate metal or fixed charge, and the layer was put at the interface by hand. The potentials have no explicit long-range electrostatics. PET-MAD's energies favour large dipoles more than r²SCAN's do, so it probably exaggerates differences between layers. The slab's free faces can set its gap. The melt's height is fixed by an assumed volume for each oxide, which the added thickness mostly repeats.", "note": "This is one small glass. Its step scatters from glass to glass by 0.6 to 1.2 V, depending on the layer, so only the mean of many is a prediction. A state's shares are as the DFT code divides it among the atoms, and another division would give other shares.", "zero_of_the_shifts": "The blank only adds HfO₂ to HfO₂, which should shift nothing, yet its vacuum step lies 0.26 ± 0.05 V from that of the stack with no layer, for an unknown cause. So the zero of these shifts is unsure by about that much, and those from the blank were mostly more negative than the measured ones. This layer's mean shift is negative from the blank and positive from the stack with no layer, so the calculation doesn't show which way it moves a threshold.", "threshold_shift_of_all_cells_V": {"mean": -0.091, "standard_error": 0.069, "cells": 128, "mean_from_the_stack_with_no_layer": 0.173}, "r2SCAN": {"vacuum_step_hafnia_less_silica_eV": -2.201, "slab_gap_eV": 3.22, "highest_filled_state_shares": {"O": 0.95, "Si": 0.03, "Hf": 0.0, "In": 0.01, "Ga": 0.0}, "lowest_empty_state_shares": {"O": 0.49, "Si": 0.03, "Hf": 0.06, "In": 0.39, "Ga": 0.02}, "threshold_shift_V": 0.583, "largest_force_left_eV_per_angstrom": 0.155, "dopants": {"Ga": {"effective_coordination_number": 4.51, "oxygen_bond_angstrom": 1.9, "share_of_its_oxygens_on_Si": 0.25, "share_of_its_oxygens_on_Hf": 0.75}, "In": {"effective_coordination_number": 4.07, "oxygen_bond_angstrom": 2.082, "share_of_its_oxygens_on_Si": 0.44, "share_of_its_oxygens_on_Hf": 0.56}}, "Si_O_Si_bridges": 42, "oxygens_on_one_Si": 12, "O_O_bonds": 0}, "structure_from_the_learned_potentials": {"cell_angstrom": [10.5, 10.5, 29.0], "elements": "O O O O Si O Si O O O O O Si O O Si Si Si O Si Si O O O Si O Si O O Si O O O Si O O O O O Si Si O O Si O O O O O Si Si O O O O O O Si Si O Si O O O Si Si O O Si O O Si O O Hf Hf O O O O O O O O O Hf Hf O Hf O Hf Hf Hf Hf O O Hf O Hf O O O O O O O O Hf Hf O Hf Hf Hf O O O Hf O O O O O O Hf O Hf O O O O O O Hf Hf O O O Hf O O O O Hf Hf O O O O O O O In O In Ga O In Ga O In Ga O Ga O", "tags": "10110000110111101011100100001110110111110001000101110100000011100101001011211212112221121211122221221211121222221122222121121111121221211112221211111111111111111111", "positions_angstrom": [[4.048, 7.802, 10.64], [8.443, 6.073, 7.912], [2.284, 7.656, 14.619], [5.37, 9.827, 11.894], [9.724, 2.888, 8.394], [2.887, 0.908, 8.098], [4.263, 3.494, 7.066], [10.034, 6.24, 5.902], [0.931, 9.071, 10.139], [4.554, 7.94, 13.277], [4.219, 4.968, 6.399], [9.688, 6.606, 10.514], [3.504, 1.797, 9.315], [5.146, 5.477, 10.133], [0.863, 6.112, 12.461], [7.697, 0.242, 5.924], [8.908, 1.939, 14.078], [8.454, 5.959, 6.279], [6.902, 1.56, 11.353], [2.486, 2.144, 12.13], [3.616, 6.914, 14.077], [3.634, 6.554, 8.261], [2.22, 6.694, 6.097], [7.402, 2.588, 14.519], [1.938, 1.7, 7.012], [7.77, 4.581, 5.689], [6.352, 8.117, 6.183], [4.83, 7.526, 6.039], [6.25, 4.792, 12.479], [5.918, 0.371, 10.785], [6.443, 7.259, 11.528], [3.028, 2.708, 6.31], [8.905, 8.781, 9.024], [8.982, 5.586, 9.398], [8.655, 2.882, 7.206], [9.084, 2.122, 9.714], [4.587, 6.324, 15.267], [4.0, 2.104, 12.698], [2.439, 1.971, 10.502], [8.579, 1.568, 11.167], [7.491, 9.409, 8.566], [9.236, 10.458, 5.48], [0.541, 7.594, 7.997], [2.136, 5.21, 12.063], [6.641, 9.567, 5.451], [3.904, 3.24, 8.658], [10.012, 4.357, 9.028], [6.724, 9.872, 9.852], [6.643, 8.289, 7.766], [3.83, 6.37, 9.854], [6.417, 5.642, 11.135], [2.581, 5.571, 10.546], [7.672, 0.173, 7.558], [9.989, 8.323, 12.832], [0.144, 10.117, 7.765], [0.609, 8.67, 5.596], [5.844, 3.1, 6.895], [0.024, 8.908, 8.845], [0.727, 7.261, 6.397], [7.322, 1.73, 5.371], [9.923, 6.765, 12.134], [10.053, 2.573, 15.015], [1.838, 3.646, 12.371], [1.306, 0.767, 5.84], [0.179, 10.134, 6.134], [5.136, 8.215, 11.794], [0.671, 2.4, 7.813], [8.833, 5.948, 12.998], [3.73, 6.478, 6.663], [7.495, 7.1, 5.637], [4.793, 1.066, 9.904], [7.357, 3.101, 6.278], [7.768, 7.824, 14.883], [10.477, 3.615, 17.94], [7.381, 7.13, 23.201], [1.185, 3.799, 19.596], [7.454, 5.182, 19.203], [8.529, 1.88, 23.628], [5.033, 8.85, 16.445], [8.855, 3.631, 21.816], [10.357, 0.242, 17.924], [10.21, 8.884, 19.801], [3.279, 5.376, 23.626], [0.882, 3.627, 21.623], [0.842, 8.879, 23.581], [1.224, 0.179, 19.468], [1.073, 7.119, 16.086], [8.53, 8.878, 23.629], [8.983, 1.763, 18.401], [6.13, 3.632, 21.616], [6.176, 7.39, 16.2], [3.764, 1.926, 18.294], [1.272, 7.212, 19.479], [7.382, 3.63, 23.202], [3.285, 8.883, 23.625], [6.089, 8.881, 23.57], [4.721, 8.882, 22.095], [2.195, 7.678, 17.6], [9.973, 8.88, 22.106], [3.284, 1.88, 23.624], [7.933, 10.41, 18.399], [3.601, 3.63, 21.808], [10.075, 8.634, 15.978], [2.225, 5.433, 19.346], [10.263, 6.985, 18.021], [3.605, 7.13, 21.816], [2.236, 2.054, 19.677], [4.72, 1.882, 22.095], [7.384, 0.128, 23.202], [0.84, 1.881, 23.583], [9.972, 1.881, 22.108], [2.134, 3.628, 23.205], [6.265, 0.338, 19.495], [2.584, 0.281, 17.94], [8.854, 7.133, 21.81], [6.084, 5.381, 23.573], [2.134, 7.13, 23.206], [6.131, 7.128, 21.614], [0.883, 7.133, 21.622], [5.048, 5.299, 20.078], [3.604, 0.133, 21.808], [5.223, 3.537, 17.957], [5.157, 0.524, 17.922], [2.139, 0.129, 23.207], [7.311, 5.405, 15.981], [6.147, 6.82, 19.423], [2.334, 8.928, 19.795], [10.19, 1.886, 19.984], [4.909, 1.905, 20.036], [0.837, 5.384, 23.574], [5.126, 6.366, 17.727], [8.527, 5.383, 23.625], [4.718, 5.379, 22.097], [4.066, 4.807, 16.694], [6.088, 1.883, 23.569], [5.339, 8.812, 19.706], [10.119, 5.258, 19.909], [9.08, 5.214, 18.04], [8.857, 0.322, 14.265], [8.857, 0.13, 21.816], [0.883, 0.129, 21.626], [6.132, 0.129, 21.616], [9.289, 8.913, 17.943], [9.968, 5.383, 22.101], [3.301, 5.642, 13.115], [7.556, 7.637, 17.918], [2.15, 5.335, 15.992], [7.379, 2.125, 19.573], [9.063, 2.39, 12.505], [7.676, 5.128, 10.245], [9.08, 0.074, 11.308], [0.46, 10.073, 11.805], [9.994, 5.612, 15.877], [3.786, 9.081, 18.035], [8.535, 6.045, 14.751], [2.711, 3.204, 17.106], [0.877, 3.708, 15.968], [9.092, 9.047, 14.39], [5.123, 3.654, 15.37], [5.603, 3.119, 13.314], [6.179, 3.693, 19.638], [8.162, 3.28, 17.296], [6.849, 3.567, 16.069], [1.567, 0.967, 12.753]]}, "structure_after_r2SCAN": {"cell_angstrom": [10.5, 10.5, 29.0], "elements": "O O O O Si O Si O O O O O Si O O Si Si Si O Si Si O O O Si O Si O O Si O O O Si O O O O O Si Si O O Si O O O O O Si Si O O O O O O Si Si O Si O O O Si Si O O Si O O Si O O Hf Hf O O O O O O O O O Hf Hf O Hf O Hf Hf Hf Hf O O Hf O Hf O O O O O O O O Hf Hf O Hf Hf Hf O O O Hf O O O O O O Hf O Hf O O O O O O Hf Hf O O O Hf O O O O Hf Hf O O O O O O O In O In Ga O In Ga O In Ga O Ga O", "tags": "10110000110111101011100100001110110111110001000101110100000011100101001011211212112221121211122221221211121222221122222121121111121221211112221211111111111111111111", "positions_angstrom": [[4.016, 7.737, 10.648], [8.443, 6.073, 7.912], [2.247, 7.657, 14.255], [5.322, 9.814, 11.845], [9.724, 2.888, 8.394], [2.887, 0.908, 8.098], [4.263, 3.494, 7.066], [10.034, 6.24, 5.902], [0.967, 9.066, 10.114], [4.714, 7.851, 13.222], [4.219, 4.968, 6.399], [9.737, 6.637, 10.366], [3.484, 1.805, 9.305], [5.143, 5.434, 10.147], [0.873, 6.098, 12.356], [7.697, 0.242, 5.924], [8.672, 1.833, 14.028], [8.454, 5.959, 6.279], [6.899, 1.533, 11.303], [2.451, 2.142, 12.082], [3.602, 6.883, 13.859], [3.634, 6.554, 8.261], [2.22, 6.694, 6.097], [7.216, 2.556, 14.453], [1.938, 1.7, 7.012], [7.77, 4.581, 5.689], [6.352, 8.117, 6.183], [4.83, 7.526, 6.039], [6.313, 4.877, 12.492], [5.892, 0.368, 10.758], [6.496, 7.294, 11.379], [3.028, 2.708, 6.31], [8.906, 8.806, 9.046], [8.987, 5.576, 9.358], [8.655, 2.882, 7.206], [9.092, 2.115, 9.711], [4.422, 6.302, 15.137], [3.976, 2.116, 12.582], [2.376, 1.972, 10.461], [8.567, 1.553, 11.146], [7.491, 9.409, 8.566], [9.236, 10.458, 5.48], [0.541, 7.594, 7.997], [2.114, 5.169, 11.941], [6.641, 9.567, 5.451], [3.904, 3.24, 8.658], [10.012, 4.357, 9.028], [6.689, 9.86, 9.833], [6.643, 8.289, 7.766], [3.823, 6.315, 9.834], [6.452, 5.658, 11.092], [2.544, 5.477, 10.416], [7.672, 0.173, 7.558], [9.985, 8.291, 12.654], [0.144, 10.117, 7.765], [0.609, 8.67, 5.596], [5.844, 3.1, 6.895], [0.024, 8.908, 8.845], [0.727, 7.261, 6.397], [7.322, 1.73, 5.371], [9.948, 6.754, 11.969], [9.87, 2.256, 15.051], [1.779, 3.633, 12.361], [1.306, 0.767, 5.84], [0.179, 10.134, 6.134], [5.173, 8.199, 11.708], [0.671, 2.4, 7.813], [8.839, 5.881, 12.72], [3.73, 6.478, 6.663], [7.495, 7.1, 5.637], [4.763, 1.08, 9.905], [7.357, 3.101, 6.278], [7.684, 7.716, 14.519], [10.502, 3.533, 17.538], [7.513, 7.046, 22.736], [1.367, 3.659, 19.055], [7.582, 5.176, 18.883], [8.661, 1.796, 23.164], [5.07, 8.887, 16.06], [8.987, 3.547, 21.351], [10.474, 0.138, 17.488], [10.273, 8.788, 19.382], [3.41, 5.292, 23.162], [1.013, 3.543, 21.159], [0.974, 8.795, 23.117], [1.316, 0.087, 19.028], [0.99, 7.026, 15.646], [8.662, 8.794, 23.165], [9.091, 1.721, 17.907], [6.261, 3.548, 21.152], [6.131, 7.369, 15.827], [3.866, 1.834, 17.878], [1.317, 7.048, 19.013], [7.513, 3.546, 22.738], [3.416, 8.8, 23.161], [6.22, 8.797, 23.106], [4.852, 8.798, 21.631], [2.226, 7.502, 17.105], [10.104, 8.796, 21.642], [3.416, 1.796, 23.16], [8.03, 10.372, 17.923], [3.732, 3.546, 21.344], [10.04, 8.562, 15.585], [2.408, 5.334, 18.732], [10.307, 6.914, 17.573], [3.737, 7.047, 21.351], [2.364, 1.901, 19.326], [4.852, 1.798, 21.631], [7.516, 0.045, 22.738], [0.972, 1.798, 23.119], [10.104, 1.797, 21.643], [2.266, 3.545, 22.741], [6.358, 0.28, 18.992], [2.735, 0.189, 17.538], [8.985, 7.049, 21.346], [6.216, 5.297, 23.108], [2.266, 7.046, 22.742], [6.263, 7.045, 21.15], [1.015, 7.049, 21.158], [5.164, 5.219, 19.639], [3.736, 0.049, 21.344], [5.356, 3.542, 17.588], [5.358, 0.613, 17.387], [2.27, 0.046, 22.743], [7.153, 5.358, 15.697], [6.251, 6.797, 19.031], [2.383, 8.779, 19.311], [10.306, 1.794, 19.501], [5.007, 1.807, 19.579], [0.968, 5.3, 23.11], [5.073, 6.464, 17.459], [8.658, 5.299, 23.161], [4.85, 5.296, 21.633], [3.865, 4.915, 16.604], [6.22, 1.799, 23.105], [5.403, 8.799, 19.299], [10.353, 5.226, 19.457], [9.133, 5.132, 17.638], [8.513, 0.224, 14.153], [8.989, 0.046, 21.352], [1.014, 0.045, 21.162], [6.264, 0.045, 21.152], [9.339, 8.862, 17.54], [10.1, 5.299, 21.637], [3.357, 5.617, 12.881], [7.58, 7.604, 17.53], [2.032, 5.2, 15.566], [7.505, 2.052, 19.139], [8.99, 2.377, 12.512], [7.692, 5.108, 10.21], [9.111, 0.072, 11.316], [0.512, 10.086, 11.751], [9.882, 5.489, 15.498], [3.802, 8.895, 17.626], [8.36, 5.897, 14.424], [2.606, 3.239, 17.059], [0.775, 3.606, 15.52], [8.952, 8.988, 14.09], [4.857, 3.703, 15.218], [5.482, 3.228, 13.252], [6.361, 3.645, 19.23], [8.159, 3.328, 16.996], [6.592, 3.551, 16.018], [1.55, 0.985, 12.757]]}, "run_times": ["melt and quench of 2 cells with the learned potential PET-MAD, 64 runs (164 atoms): 2,065 to 4,685 s each on 4 vCPUs (AMD EPYC, Intel Xeon).", "r²SCAN relaxation, 128 runs (164 atoms): 97 to 764 s each on 16 vCPUs (AMD EPYC, Intel Xeon).", "HSE06 single point, 4 runs (164 atoms): 404 to 773 s each on 16 vCPUs (AMD EPYC, Intel Xeon)."]}